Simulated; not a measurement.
{"formula": "Mg4Pd3In8", "space_group": "P-4m2", "property": "plasma frequency and Fermi velocity", "method": {"name": "r²SCAN", "program": "The DFT code and BoltzTraP2 26.3.1", "known_error": "In our tests on 28 metals, its plasma frequencies missed the measured ones by 13% in the median and were mostly too high, most of all in the magnets Fe and FeSn, at 1.7 and 2.6 times the measured."}, "notes": ["BoltzTraP2 interpolated the bands from 1045 irreducible k-points. The sums over the Fermi surface are at 300 K, without spin–orbit coupling. The plasma frequency is Drude's, unscreened. All electrons are taken to have one mean free path λ, which isn't calculated. Correlations that make electrons heavier are left out."], "structure": {"cell": {"a": 4.502, "c": 15.979}, "sites": [["Mg", "2g", 0, 0.5, 0.1026], ["Mg", "2g", 0, 0.5, 0.5975], ["Pd", "1a", 0, 0, 0], ["Pd", "1b", 0.5, 0.5, 0], ["Pd", "1c", 0.5, 0.5, 0.5], ["In", "2e", 0, 0, 0.2576], ["In", "2f", 0.5, 0.5, 0.2504], ["In", "2g", 0, 0.5, 0.4045], ["In", "2g", 0, 0.5, 0.898]], "relaxed_in": "r²SCAN", "starting_structure": "a calculated one from the Alexandria database"}, "values": {"plasma_frequency_eV": 6.01, "rms_fermi_velocity_1e5_m_per_s": 9.06, "resistivity_times_mean_free_path_1e-16_ohm_m2": 13.3, "lowest_plasma_frequency_eV": 5.3, "highest_plasma_frequency_eV": 6.33, "resistivity_times_mean_free_path_along_best_axis_1e-16_ohm_m2": 12.1, "resistivity_times_mean_free_path_along_worst_axis_1e-16_ohm_m2": 16.5}, "ground_state": {"method": "r²SCAN", "program": "dft", "energy_above_hull_meV_per_atom": 64, "magnetic_order": "none"}, "notes_on_the_results": {"notes": ["The plasma frequency is 6.33 eV in the ab plane and 5.30 along c, with a root mean square of 6.01. On their own k-mesh, these sums have 0.36 states per eV and atom at the Fermi level.", "The resistivity times λ is 12.1 × 10⁻¹⁶ Ω m² in the ab plane and 16.5 along c, with a harmonic mean of 13.3."]}, "run_times": {"this_property": ["r²SCAN single point with band energies, 9 runs (15 atoms, 144 k-points): from 13 s (bands at 33 k-points) to 89 s (bands at 1,045 k-points) on 16 vCPUs, summing to 7.9 min.", "BoltzTraP2, band interpolation and Boltzmann transport, 5 runs (15 atoms, 12 bands): from 10 s (33 irreducible k-points) to 19 s (1,045 irreducible k-points) on 4 vCPUs (AMD EPYC), summing to 73 s.", "Together these used 2.2 vCPU-hours."]}}